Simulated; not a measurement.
{"formula": "FeAsO4", "space_group": "I-4", "property": "altermagnetism and spin splitting", "method": {"name": "r²SCAN+U (U = 2.5 eV on Fe)", "program": "dft", "known_error": "Its classing of a given order agreed with a second analysis for all 137 antiferromagnets in our tests, so it is as sure as the calculated order and structure."}, "notes": ["The remaining notes are on the crystal's structure and ground state.", "In our tests on oxides, the gap in r²SCAN with a U missed measured ones by 0.5 eV on average, and was about as often too wide as too narrow.", "r²SCAN+U can choose the wrong magnetic order, or give one to a crystal that really has none."], "caution": "The crystal's structure or ground state is in some doubt; see the notes after the results.", "values": {"is_altermagnet": false, "largest_spin_moment_within_a_sphere_μB": 3.84}, "measured": ["Measured on FeAsO4 (P21/c): ordered moment 4.01 μB (for Fe, 4.2 K, time-of-flight neutron powder diffraction)."], "structure": {"cell": {"a": 5.233, "c": 7.803}, "sites": [["Fe", "2a", 0, 0, 0], ["As", "2c", 0, 0.5, 0.25], ["O", "8g", 0.1341, 0.2696, 0.1294]], "relaxed_in": "r²SCAN+U (U = 2.5 eV on Fe)", "starting_structure": "a calculated one from the Alexandria database"}, "ground_state": {"method": "r²SCAN+U", "program": "dft", "energy_above_hull_meV_per_atom": 46, "magnetic_order": "antiferromagnetic"}, "notes_on_the_results": {"notes": ["In the calculated order, spins are parallel out to 5.23 Å, and opposed in all of the Fe–Fe pairs at 5.38 Å and in none at 7.40 Å. The real crystal's pattern can be another.", "It isn't an altermagnet, since a translation takes one spin's atoms to the other's, which makes the two spins' bands the same at every k-point. None of the orders that were searched is one.", "The remaining notes are on the crystal's structure and ground state.", "The crystal lies 46 meV per atom above another structure of this formula, one from our own calculations in space group Pbcn.", "Another structure of this formula, a measured one (COD 1544550) in space group P2_1/c, lies 44 meV per atom below the crystal."]}}